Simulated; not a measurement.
{"material": "amorphous SiO₂/largely crystalline HfO₂ with an oxide layer of 75% Ca and 25% Sn", "family": "dipole layers between amorphous silica and largely crystalline hafnia", "design": {"dopant": "Sn", "codopant": "Ca", "share": 75}, "added_cations_1e14_per_cm2": {"Ca": 5.44, "Sn": 1.81}, "method": "Learned potentials made this structure. NEP89 quenched the two films, and PET-MAD relaxed them, and then, with every mass set to 25 u, melted the middle of the stack at 5000 K, held it at 3200 K for 4.5 ps, cooled it to 1400 K in 9 ps and then to 100 K, and relaxed it. r²SCAN at 500 eV (PAW, Γ point, dipole correction) then relaxed it for up to 12 steps, towards 0.12 eV/Å. Atoms tagged 0 stayed where the potentials put them, and those tagged 2 moved as one body. The undoped stacks' and crystalline oxides' values were calculated beforehand in the DFT code, with the same PAW files. A threshold shift is the vacuum step of a blank, which is the same stack with a layer of HfO₂, less this stack's.", "check_against_measurements": "This method missed its check: for six elements, differences between mean shifts were 0.32 V off, where 0.25 was allowed and predicting no change gives 0.44. That supports a large change's direction, and not its size. The other quantities are unchecked. No measured shift was compared for Ca. No measured shift was compared for Sn.", "limits": "There is no silicon channel, gate metal or fixed charge, and the layer was put at the interface by hand. The potentials have no explicit long-range electrostatics. PET-MAD's energies favour large dipoles more than r²SCAN's do, so it probably exaggerates differences between layers. The slab's free faces can set its gap. The melt's height is fixed by an assumed volume for each oxide, which the added thickness mostly repeats.", "note": "This is one small glass. Its step scatters from glass to glass by 0.6 to 1.2 V, depending on the layer, so only the mean of many is a prediction. A state's shares are as the DFT code divides it among the atoms, and another division would give other shares.", "zero_of_the_shifts": "The blank only adds HfO₂ to HfO₂, which should shift nothing, yet its vacuum step lies 0.26 ± 0.05 V from that of the stack with no layer, for an unknown cause. So the zero of these shifts is unsure by about that much, and those from the blank were mostly more negative than the measured ones.", "threshold_shift_of_all_cells_V": {"mean": -0.666, "standard_error": 0.08, "cells": 123, "mean_from_the_stack_with_no_layer": -0.394}, "r2SCAN": {"vacuum_step_hafnia_less_silica_eV": -0.837, "slab_gap_eV": 2.905, "highest_filled_state_shares": {"O": 0.93, "Si": 0.0, "Hf": 0.05, "Ca": 0.02, "Sn": 0.0}, "lowest_empty_state_shares": {"O": 0.58, "Si": 0.03, "Hf": 0.03, "Ca": 0.04, "Sn": 0.33}, "threshold_shift_V": -0.393, "largest_force_left_eV_per_angstrom": 0.768, "dopants": {"Ca": {"effective_coordination_number": 4.82, "oxygen_bond_angstrom": 2.314, "share_of_its_oxygens_on_Si": 0.38, "share_of_its_oxygens_on_Hf": 0.52}, "Sn": {"effective_coordination_number": 4.68, "oxygen_bond_angstrom": 2.017, "share_of_its_oxygens_on_Si": 0.22, "share_of_its_oxygens_on_Hf": 0.56}}, "Si_O_Si_bridges": 44, "oxygens_on_one_Si": 7, "O_O_bonds": 0}, "structure_from_the_learned_potentials": {"cell_angstrom": [10.5, 10.5, 29.0], "elements": "O Si O O Si Si O O O O O Si O Si O Si O O Si O O O O Si Si O Si O Si O Si O O O Si Si O O Si O O O Si O Si O Si Si Si O O O Si Si O O O Si O O O O O O O Si O O O O O O O O O Hf Hf O O O O O O O O Hf O O O O O O O Hf O O O O O O Hf Hf O O O O Hf O Hf Hf O O O Hf Hf O O O O Hf O O O Hf O Hf O O O Hf Hf Hf O Hf O Hf O Hf Hf Hf Hf O O Hf Ca Ca Ca O O Ca O Ca O O O O Ca O Sn Sn O O", "tags": "100000110010011000101101101111001010101110010001001100001110001000001010212211122222122112221212211112211111122111121221112122222222221111221111111111111111111111", "positions_angstrom": [[8.439, 9.418, 9.714], [5.124, 1.172, 6.309], [5.323, 3.706, 8.647], [8.865, 1.651, 6.012], [7.66, 2.62, 6.531], [10.136, 1.412, 6.982], [7.297, 1.5, 12.606], [3.391, 0.346, 10.607], [8.237, 4.099, 6.278], [4.528, 6.225, 8.653], [0.373, 8.08, 12.392], [8.641, 9.618, 8.139], [7.549, 8.554, 5.287], [3.315, 0.18, 12.212], [2.351, 6.648, 11.408], [0.167, 6.698, 8.673], [8.772, 8.165, 7.437], [3.753, 8.69, 9.114], [2.725, 9.897, 9.472], [9.89, 0.076, 7.86], [7.728, 4.306, 11.269], [4.83, 0.671, 12.617], [0.75, 8.021, 7.877], [9.73, 7.096, 11.686], [1.84, 8.155, 11.602], [2.434, 0.303, 8.172], [7.373, 8.618, 10.639], [8.23, 7.724, 11.693], [3.139, 5.181, 11.597], [3.275, 4.473, 10.083], [5.025, 7.752, 8.697], [9.002, 6.321, 5.468], [6.031, 1.717, 10.386], [10.246, 2.674, 8.01], [8.573, 2.118, 13.464], [6.013, 2.256, 8.844], [8.323, 5.025, 19.887], [3.163, 4.462, 7.249], [0.167, 2.649, 9.576], [2.202, 4.158, 12.529], [6.578, 9.733, 11.479], [3.552, 1.296, 5.928], [1.809, 5.321, 6.947], [2.297, 1.043, 13.126], [9.44, 5.14, 6.497], [1.423, 5.681, 8.5], [2.34, 0.419, 6.563], [9.256, 4.218, 11.602], [8.935, 7.883, 5.828], [7.305, 10.165, 7.414], [1.582, 9.034, 10.259], [9.332, 0.991, 14.327], [4.047, 4.688, 8.641], [1.264, 8.144, 6.328], [5.156, 1.198, 7.947], [0.493, 4.634, 6.227], [6.267, 7.85, 9.754], [6.189, 0.761, 11.71], [10.193, 4.006, 10.249], [9.471, 5.82, 7.974], [0.996, 1.225, 6.157], [10.416, 8.448, 5.424], [9.779, 5.619, 12.322], [2.024, 6.709, 6.081], [6.22, 2.295, 5.819], [6.49, 9.203, 6.366], [7.465, 2.416, 8.135], [5.609, 8.139, 7.221], [10.205, 7.048, 10.144], [2.268, 9.375, 6.04], [0.84, 1.454, 10.224], [5.518, 10.246, 5.631], [4.433, 5.073, 23.663], [2.996, 5.064, 19.716], [6.918, 10.322, 21.895], [8.393, 3.322, 23.282], [9.422, 6.963, 19.666], [6.979, 1.422, 16.35], [7.86, 3.297, 14.325], [1.668, 3.319, 21.896], [4.435, 8.571, 23.66], [6.915, 3.323, 21.9], [9.64, 3.331, 21.695], [4.436, 1.572, 23.66], [10.366, 5.366, 16.583], [5.803, 5.073, 22.19], [4.393, 10.324, 21.703], [3.098, 1.371, 18.979], [2.464, 6.723, 17.867], [1.668, 6.819, 21.899], [1.993, 1.567, 23.71], [9.688, 1.574, 23.648], [8.3, 1.512, 19.788], [0.554, 5.069, 22.182], [0.599, 0.065, 17.969], [7.247, 8.573, 23.711], [1.992, 5.067, 23.712], [0.279, 1.584, 20.125], [5.458, 1.627, 20.037], [8.195, 10.226, 18.011], [3.989, 6.828, 19.499], [0.557, 8.568, 22.179], [4.389, 6.824, 21.704], [5.512, 5.028, 20.018], [7.962, 6.811, 18.24], [7.179, 5.386, 16.278], [6.889, 5.022, 18.448], [1.478, 2.201, 15.566], [1.391, 5.037, 18.11], [0.558, 1.568, 22.179], [7.248, 1.571, 23.71], [8.275, 8.642, 19.934], [9.528, 8.321, 15.192], [6.862, 8.621, 18.435], [4.133, 3.363, 19.456], [1.993, 8.57, 23.71], [2.805, 9.123, 12.546], [6.917, 6.822, 21.9], [1.67, 10.32, 21.894], [8.965, 6.887, 16.356], [5.366, 6.757, 18.063], [5.483, 8.515, 20.059], [9.686, 5.074, 23.656], [9.421, 3.217, 19.614], [9.688, 8.57, 23.651], [8.394, 6.82, 23.283], [4.388, 3.327, 21.705], [9.64, 6.823, 21.694], [7.246, 5.072, 23.713], [3.138, 3.318, 23.289], [8.394, 10.32, 23.28], [5.805, 1.571, 22.188], [9.644, 10.323, 21.694], [3.14, 10.318, 23.286], [0.344, 8.602, 20.052], [4.279, 10.332, 19.635], [5.536, 3.35, 18.013], [1.52, 8.626, 17.801], [3.14, 6.818, 23.289], [5.806, 8.572, 22.188], [6.877, 1.487, 18.289], [10.253, 7.596, 17.83], [0.321, 5.19, 19.824], [9.631, 10.36, 19.566], [6.086, 3.272, 15.738], [8.048, 10.113, 15.631], [0.703, 9.75, 14.378], [2.75, 3.557, 17.759], [0.202, 3.111, 17.987], [9.41, 3.364, 16.068], [5.587, 10.274, 18.156], [6.041, 3.917, 12.522], [3.062, 8.779, 19.204], [4.558, 5.45, 12.244], [8.06, 3.327, 18.014], [2.041, 9.146, 16.062], [5.495, 6.828, 15.878], [9.653, 2.91, 12.521], [1.665, 1.782, 17.603], [2.603, 2.836, 13.971], [7.023, 8.252, 16.374], [4.445, 3.264, 14.335]]}, "structure_after_r2SCAN": {"cell_angstrom": [10.5, 10.5, 29.0], "elements": "O Si O O Si Si O O O O O Si O Si O Si O O Si O O O O Si Si O Si O Si O Si O O O Si Si O O Si O O O Si O Si O Si Si Si O O O Si Si O O O Si O O O O O O O Si O O O O O O O O O Hf Hf O O O O O O O O Hf O O O O O O O Hf O O O O O O Hf Hf O O O O Hf O Hf Hf O O O Hf Hf O O O O Hf O O O Hf O Hf O O O Hf Hf Hf O Hf O Hf O Hf Hf Hf Hf O O Hf Ca Ca Ca O O Ca O Ca O O O O Ca O Sn Sn O O", "tags": "100000110010011000101101101111001010101110010001001100001110001000001010212211122222122112221212211112211111122111121221112122222222221111221111111111111111111111", "positions_angstrom": [[8.408, 9.475, 9.71], [5.124, 1.172, 6.309], [5.323, 3.706, 8.647], [8.865, 1.651, 6.012], [7.66, 2.62, 6.531], [10.136, 1.412, 6.982], [7.15, 1.418, 12.75], [3.477, 0.353, 10.572], [8.237, 4.099, 6.278], [4.528, 6.225, 8.653], [0.281, 8.086, 12.344], [8.641, 9.618, 8.139], [7.549, 8.554, 5.287], [3.227, 0.2, 12.17], [2.235, 6.828, 11.144], [0.167, 6.698, 8.673], [8.772, 8.165, 7.437], [3.753, 8.69, 9.114], [2.753, 9.919, 9.468], [9.89, 0.076, 7.86], [7.575, 4.813, 10.446], [4.729, 0.558, 12.689], [0.75, 8.021, 7.877], [9.635, 7.181, 11.614], [1.715, 8.29, 11.578], [2.434, 0.303, 8.172], [7.314, 8.7, 10.616], [8.153, 7.854, 11.71], [3.017, 5.459, 11.595], [3.457, 4.56, 10.2], [5.025, 7.752, 8.697], [9.002, 6.321, 5.468], [5.998, 1.842, 10.441], [10.246, 2.674, 8.01], [8.169, 2.702, 13.055], [6.013, 2.256, 8.844], [7.846, 6.142, 19.167], [3.163, 4.462, 7.249], [0.289, 2.884, 9.522], [1.958, 4.516, 12.429], [6.465, 9.829, 11.361], [3.552, 1.296, 5.928], [1.809, 5.321, 6.947], [2.14, 1.165, 12.861], [9.44, 5.14, 6.497], [1.423, 5.681, 8.5], [2.34, 0.419, 6.563], [8.984, 4.492, 11.067], [8.935, 7.883, 5.828], [7.305, 10.165, 7.414], [1.51, 9.223, 10.258], [9.091, 2.207, 14.253], [4.047, 4.688, 8.641], [1.264, 8.144, 6.328], [5.156, 1.198, 7.947], [0.493, 4.634, 6.227], [6.254, 7.856, 9.753], [6.035, 0.809, 11.752], [10.238, 4.29, 10.007], [9.471, 5.82, 7.974], [0.996, 1.225, 6.157], [10.416, 8.448, 5.424], [9.534, 5.657, 12.128], [2.024, 6.709, 6.081], [6.22, 2.295, 5.819], [6.49, 9.203, 6.366], [7.465, 2.416, 8.135], [5.609, 8.139, 7.221], [10.093, 7.165, 10.065], [2.268, 9.375, 6.04], [1.182, 1.883, 10.233], [5.518, 10.246, 5.631], [4.033, 6.119, 22.918], [2.566, 6.054, 19.053], [6.517, 11.368, 21.151], [7.992, 4.368, 22.538], [8.954, 7.957, 18.947], [6.686, 2.669, 15.658], [7.317, 4.033, 13.34], [1.267, 4.365, 21.152], [4.035, 9.617, 22.915], [6.514, 4.369, 21.155], [9.24, 4.376, 20.95], [4.035, 2.618, 22.915], [9.927, 6.264, 15.675], [5.402, 6.119, 21.445], [3.993, 11.37, 20.958], [2.654, 2.387, 18.393], [2.129, 7.662, 17.217], [1.268, 7.865, 21.154], [1.593, 2.613, 22.965], [9.287, 2.62, 22.904], [7.888, 2.556, 19.068], [0.154, 6.115, 21.437], [0.075, 0.949, 17.267], [6.847, 9.619, 22.966], [1.592, 6.112, 22.967], [-0.077, 2.65, 19.295], [5.054, 2.673, 19.287], [7.698, 11.28, 17.285], [3.605, 7.769, 18.79], [0.157, 9.614, 21.435], [3.989, 7.87, 20.96], [5.079, 6.095, 19.278], [7.555, 7.872, 17.436], [6.807, 6.367, 15.483], [6.403, 6.106, 17.69], [1.414, 2.497, 15.153], [0.856, 6.1, 17.311], [0.158, 2.614, 21.434], [6.848, 2.617, 22.965], [7.856, 9.667, 19.147], [9.165, 9.45, 14.761], [6.391, 9.653, 17.651], [3.655, 4.388, 18.715], [1.593, 9.616, 22.966], [2.78, 9.144, 12.506], [6.516, 7.868, 21.156], [1.27, 11.365, 21.149], [8.611, 7.818, 15.647], [4.954, 7.767, 17.288], [5.112, 9.566, 19.31], [9.286, 6.12, 22.911], [8.963, 4.312, 18.89], [9.288, 9.616, 22.906], [7.993, 7.866, 22.539], [3.988, 4.373, 20.96], [9.24, 7.869, 20.95], [6.846, 6.118, 22.968], [2.738, 4.364, 22.544], [7.994, 11.366, 22.536], [5.405, 2.617, 21.444], [9.243, 11.368, 20.95], [2.74, 11.364, 22.541], [-0.092, 9.636, 19.305], [3.88, 11.344, 18.902], [5.003, 4.454, 17.21], [1.14, 9.517, 17.338], [2.739, 7.864, 22.544], [5.406, 9.618, 21.443], [6.44, 2.556, 17.583], [10.024, 8.207, 17.2], [-0.134, 6.128, 19.081], [9.132, 11.375, 18.831], [5.542, 4.331, 14.862], [7.488, 11.134, 14.968], [0.371, 11.078, 14.437], [2.153, 4.535, 17.117], [-0.387, 4.109, 17.17], [8.649, 4.324, 15.391], [5.134, 11.342, 17.372], [5.761, 4.33, 11.56], [2.659, 9.74, 18.668], [4.337, 5.881, 12.407], [7.536, 4.414, 17.41], [1.838, 10.028, 15.679], [5.04, 7.882, 15.033], [9.061, 2.971, 11.724], [1.076, 2.737, 17.198], [2.505, 3.014, 13.594], [6.464, 9.31, 15.618], [4.418, 3.182, 13.388]]}, "run_times": ["melt and quench of 2 cells with the learned potential PET-MAD, 64 runs (162 atoms): 1,901 to 6,134 s each on 4 vCPUs (AMD EPYC, Intel Xeon).", "r²SCAN relaxation, 128 runs (162 atoms): 123 to 1,045 s each on 16 vCPUs (AMD EPYC, Intel Xeon).", "HSE06 single point, 4 runs (162 atoms): 644 to 1,051 s each on 16 vCPUs (Intel Xeon)."]}